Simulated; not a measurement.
{"formula": "Sc4Ni3Au", "space_group": "R-3m", "property": "optical response and colour of a metal", "method": {"name": "r²SCAN", "program": "dft", "known_error": "In our tests on 21 metals, its reflectance near 633 nm missed the measured one by 4 percentage points in the median, but by 19 to 28 in copper, TiN and AuAl₂, and in an earlier test by 38 in VN."}, "notes": ["The spectrum is that of independent particles, without local fields or spin–orbit coupling. The free electrons' damping isn't calculated, but taken as 0.1 eV. The transitions between bands are smeared by 0.1 eV, and their lifetimes, which would smooth peaks and dips, are left out.", "A reflectance is a flat surface's at normal incidence, and the colour is that of its mirror reflection in daylight. They and ε are means over polarisations. The film is free-standing and has that mean ε, and the sunlight is AM1.5G. The sphere is far smaller than the wavelength, and a value for a range is a mean over photon energy. The dip is the lowest clear local minimum from 390 to 750 nm, and its place is only rough.", "The lowest plasmon is taken as the first energy at which ε₁ rises through zero with an ε₂ under 2, or under 5 if that zero is sharp. The strongest peak of energy loss can lie far higher. Over 8 eV ε₁ often grazes zero, so the plasmon can be many eV wide, and another zero could have counted. Its energy hasn't been tested against measurement."], "structure": {"cell": {"a": 4.543, "c": 22.312}, "sites": [["Sc", "6c", 0, 0, 0.1198], ["Sc", "6c", 0, 0, 0.371], ["Ni", "3a", 0, 0, 0], ["Ni", "6c", 0, 0, 0.252], ["Au", "3b", 0, 0, 0.5]], "relaxed_in": "r²SCAN", "starting_structure": "a calculated one from the Alexandria database"}, "values": {"unscreened_plasma_energy_of_free_electrons_eV": 5.73, "least_unscreened_plasma_energy_over_polarisations_eV": 5.66, "polarisation_of_plasmon_and_onset": "none, as they are those of the mean ε", "lowest_plasmon_eV": 12.8, "interband_onset_eV": null, "reflectance_percent": {"450 nm": 36, "550 nm": 34, "633 nm": 39, "650 nm": 41}, "permittivity_at_633_nm": {"ε1": -0.71, "ε2": 7.0}, "dip_in_reflectance": {"wavelength_nm": 500, "reflectance_percent": 33}, "interband_ε2": {"0.5 eV": 19, "0.75 eV": 11, "1 eV": 11, "1.25 eV": 7.0, "1.5 eV": 5.7, "2 eV": 6.7, "3 eV": 10, "5 eV": 8.9}, "plasmonic_quality_−ε1/ε2_at_633_nm": 0.1, "colour_CIELAB": {"L*": 65, "a*": 5, "b*": -1, "C*": 5}, "sunlight_absorbed_by_an_opaque_piece_percent": 40, "daylight_through_a_10_nm_film_percent": 48, "width_of_hyperbolic_range_eV": 0.0, "absorption_of_a_small_sphere_in_water_um2_per_um3": {"400 to 700 nm": 22, "700 to 1350 nm": 10}, "mean_interband_ε2_from_800_to_2500_nm": 9.7}, "ground_state": {"method": "r²SCAN", "program": "dft", "energy_above_hull_meV_per_atom": 25, "magnetic_order": "none"}, "notes_on_the_results": {"notes": ["The free electrons' plasma energy is 5.73 eV (5.8 across c and 5.7 along c). The mean ε₁ first rises through zero at 2.03 eV, but with an ε₂ of 7.2 that is too damped to count as a plasmon. The lowest zero that is sharp, or has little loss, is the plasmon at 12.80 eV.", "Up to 8 eV, the mean ε₂ of the transitions between bands has a local peak of 13 at 3.6 eV. It is already over 1 at 0.3 eV, the lowest energy that is looked at, so no onset is given. A clear window, in which it stays under 1 just above the plasmon, is looked for only where the plasmon lies under 5 eV.", "Between 0.5 and 5 eV, a small sphere of it in water absorbs with its most prominent peak at 1.75 eV, where its cross-section for each volume is 30 μm² per μm³ and ε is −3.7 + 6.2i. By 5 eV that cross-section has risen further, to 57. The sphere's plasmon needs ε₁ near −3.5 and a small ε₂.", "From 4.06 eV to 4.22 eV, ε₁ is negative for one polarisation and positive for another, and that is the widest of several such stretches. But to count as hyperbolic it has to be larger in size than ε₂ in both, and no such range is 0.05 eV wide. Within that stretch it comes nearest at 4.18 eV, where ε is 0.28 + 9.9i across c and −0.31 + 9.3i along c."]}, "run_times": {"this_property": ["r²SCAN single point with independent-particle optics (8 atoms, 500 k-points, 135 bands, k·p interpolation between the k-points): 1.7 min on 4 vCPUs (AMD EPYC)."]}}